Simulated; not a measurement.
{"formula": "Y4GaSeS2", "space_group": "P2/m", "property": "relaxed structure and formation energy", "method": {"name": "r²SCAN", "program": "dft", "known_error": "On compounds other than oxides and halides in our tests, it missed measured formation enthalpies by 0.06 eV per atom and volumes by 1.6% on average. Its competing phases and elements may have used any of our builds. Put on one zero, their energies agreed within 0.13 meV per atom in nine of ten, but about one magnetic run in fifty ended in another state."}, "notes": ["A learned potential took the relaxation's first steps, and DFT finished it. No distortion of lower symmetry was looked for, except any that an order of spins or orbitals brings, so the crystal may be unstable against one.", "The hull is built from a list of measured and predicted phases of these elements, in the same method. Most of those were relaxed by a learned potential and then loosely by DFT, which in a few left the potential's cell as it was.", "In our tests the cohesive energies of 22 transition metals missed by 0.4 eV per atom on average, and a compound carries its elements' errors in proportion.", "The states at the Fermi level are averaged over about 0.1 eV.", "A label such as Y1 counts that element's sites, in the structure's order.", "Our list of phases has no other structure of this formula, so none was compared."], "structure": {"cell": {"a": 7.005, "b": 3.943, "c": 7.064, "beta": 108.86}, "sites": [["Y", "2m", 0.2558, 0, 0.7628], ["Y", "2n", 0.2544, 0.5, 0.2487], ["Ga", "1a", 0, 0, 0], ["Se", "1f", 0, 0.5, 0.5], ["S", "1e", 0.5, 0.5, 0], ["S", "1g", 0.5, 0, 0.5]], "relaxed_in": "r²SCAN", "before_relaxation": {"source": "a calculated one from the Alexandria database", "space_group": "P2/m", "cell": {"a": 7.022, "b": 3.953, "c": 7.065, "beta": 108.81}, "sites": [["Y", "2m", 0.2585, 0, 0.7618], ["Y", "2n", 0.257, 0.5, 0.2507], ["Ga", "1a", 0, 0, 0], ["Se", "1f", 0, 0.5, 0.5], ["S", "1e", 0.5, 0.5, 0], ["S", "1g", 0.5, 0, 0.5]]}}, "values": {"formation_energy_eV_per_atom": -1.839, "energy_above_hull_meV_per_atom": 36, "cohesive_energy_eV_per_atom": 5.31, "band_gap_eV": 0.0, "states_at_fermi_level_per_eV_per_atom": 0.38, "unenhanced_sommerfeld_coefficient_mJ_per_K2_per_mol_of_atoms": 0.89, "density_g_per_cm3": 5.11, "volume_Å3_per_atom": 23.08, "magnetic_order": "none", "dimensions_of_bonding": 3, "is_polar": false, "nearest_neighbours_Å": {"Y–S": 2.79, "Y–Ga": 2.82, "Y–Se": 2.89}, "neighbours": {"Y1": "3 S (2 at 2.79 and 1 at 2.90 Å), 1 Ga at 2.82 Å and 2 Se at 2.90 Å", "Y2": "3 S at 2.83 Å, 2 Ga at 2.85 Å and 1 Se at 2.89 Å [YS₃Se, with angles of 88, 89, 91 and 179°]", "Ga": "6 Y (2 at 2.82 and 4 at 2.85 Å) [octahedron]", "Se": "6 Y (2 at 2.89 and 4 at 2.90 Å)", "S1": "6 Y (4 at 2.79 and 2 at 2.83 Å)", "S2": "6 Y (4 at 2.83 and 2 at 2.90 Å)"}, "shortest_distances_of_other_pairs_Å": {"Y–Y": 3.94, "Ga–Ga": 3.94}, "lowest_mixture_of_other_formulas": [{"formula": "Y4GaS3", "space_group": "I4/mmm", "share_of_atoms": 0.667, "formation_energy_eV_per_atom": -1.93, "structure_is_from": "Alexandria"}, {"formula": "Y5GaSe4", "space_group": "I4/m", "share_of_atoms": 0.278, "formation_energy_eV_per_atom": -1.832, "structure_is_from": "Alexandria"}, {"formula": "Y2GaSe", "space_group": "Cmcm", "share_of_atoms": 0.056, "formation_energy_eV_per_atom": -1.439, "structure_is_from": "Alexandria"}], "energy_above_that_mixture_meV_per_atom": 36}, "notes_on_the_results": {"notes": ["Through its 2 Se and 3 S, Y1 shares edges with 8 Y, and corners with 9 Y (Y–S/Se–Y 89 to 180°). Through its 1 Se and 3 S, Y2 shares edges with 5 Y, and corners with 10 Y (Y–S/Se–Y 88 to 180°). That count leaves out Ga.", "The formation energy is relative to hcp Y (ferromagnetic in r²SCAN, unlike the real metal; the moments lower that metal by about 40 meV per Y atom), α-Ga, trigonal Se and orthorhombic S₈.", "No lower state came from starting with parallel spins."]}, "run_times": {"relaxation_and_ground_state": ["The learned potential PET-MAD, first guess at the structure, which DFT may not use (8 atoms): 19 s on 4 vCPUs (AMD EPYC).", "r²SCAN single point, 4 runs (8 atoms): from 10 s (168 k-points, light settings) to 18 s (168 k-points, spin-polarised, light settings) on 4 vCPUs (AMD EPYC), summing to 60 s.", "r²SCAN single point (8 atoms, 480 k-points): 8 s on 16 vCPUs (AMD EPYC).", "r²SCAN relaxation (8 atoms, 240 k-points, 5 steps): 10 s on 16 vCPUs (AMD EPYC).", "r²SCAN single point with band energies (8 atoms, 240 k-points, bands at 324 k-points): 11 s on 16 vCPUs (AMD EPYC).", "Together these used 13 vCPU-minutes."]}}